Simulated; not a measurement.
{"material": "Sn(100) on ZrN(001) (rock salt structure)", "family": "metal films on conducting carbides and nitrides", "design": {"metal": "Sn(100)", "substrate": "ZrN(001)"}, "interface": "Sn(100) on ZrN(001) (rock salt structure)", "metal_structure": "β-tin", "model": "A clean film on a clean face, at 0 K. It is strained to a common cell with at least six of its atoms to a layer, and never to a smaller one or a multiple of that, even where the two lattices match, so it usually meets the face at many different sites. The work of adhesion is the work to part them, or twice the metal's surface energy if that is less. The contact angle follows from it by the Young–Dupré equation.", "method": "r²SCAN+rVV10 with PAW at 450 eV, in the DFT code. The learned potential PET-MAD searched for the face's reconstruction and the film's placing, and DFT relaxed the lowest that it found, with the ceramic's lower half held and the film's outer layers rigid. There is no dipole correction. Each material's crystal and surface energy, and an insulator's band edges, were calculated once beforehand, and aren't among this design's timed runs.", "check_against_measurements": {"summary": "The work of adhesion was compared with published wetting, mostly read at second hand (Samsonov 1980, Xiao 1996, Nicholas 1998, Frage 2002, and others). Nearly all is of liquid drops, whose works were divided by 0.78, the median ratio of the liquids' measured tensions to the calculated surface energies. Only six pairs on these crystals were scored, too few for a verdict. Changes between Ag, Cu, Co and Ni on TiN were 0.89 J/m² off, against 1.68 for predicting none. The one change of substrate was 2.7 J/m² off, against a single doubtful angle for Co on ZrN, so the least change is supported only for a change of metal. On TiN and TiC, Ag, Cu, Co and Sn came out 0.5 to 1.2 J/m² too high. Pairs that reacted in the laboratory or were disputed were left out, though some are allowed here, such as Co on TiC. The angle was not scored, and the height is unchecked. Those six are all on the rock salt structure. Two that were found later, Cu on Mo₂C and Ag on Ti₂SnC, were missed by 0.1 and 0.2 J/m². The second was calculated to wet fully, so its value is just twice silver's surface energy. The other structures are unchecked, as are films of Sb, Bi and compounds.", "properties": {"work of adhesion": {"bar": "missed, with an error in a change of 1.30 J/m² where at most 0.45 was allowed, on 4 independent changes where 8 were needed", "least_change_taken_as_resolved": "1.5 J/m²"}}}, "known_limit": "The work to part is the strained film's, while the metal's surface energy is the unstrained one. The contact angle, the cap on the work of adhesion and any interface energy therefore mix the two, and may be biased where the strain changes the film's area by over 5%, as it does in this cell. The size of that bias wasn't calculated.", "work_of_adhesion_J_per_m2": 1.19, "work_to_part_J_per_m2": 1.6, "work_to_part_before_sides_relax_J_per_m2": 2.26, "work_to_part_by_PET_MAD_J_per_m2": 0.96, "contact_angle_degrees": 0, "metal_surface_energy_J_per_m2": 0.59, "ceramic_surface_energy_mean_of_both_faces_J_per_m2": 1.92, "first_layer_above_highest_ceramic_atom_angstrom": 2.75, "first_layer_to_nearest_ceramic_atom": {"Sn–Zr": {"least_angstrom": 3.05, "mean_angstrom": 3.19}, "Sn–N": {"least_angstrom": 3.03, "mean_angstrom": 3.39}}, "area_angstrom2": 104.8, "film_principal_strains": [0.0016, -0.0583], "angle_as_laid_between_film_shortest_in_plane_bond_and_face_shortest_repeat_degrees": 13.4, "k_mesh": [4, 2, 1], "structure_relaxed_by_PET_MAD": {"cell_angstrom": [[-6.473, 0.0, 0.0], [-3.237, -16.183, 0.0], [0.0, 0.0, 29.886]], "elements": ["Zr", "Zr", "Zr", "Zr", "Zr", "Zr", "Zr", "Zr", "Zr", "Zr", "N", "N", "N", "N", "N", "N", "N", "N", "N", "N", "Zr", "Zr", "Zr", "Zr", "Zr", "Zr", "Zr", "Zr", "Zr", "Zr", "N", "N", "N", "N", "N", "N", "N", "N", "N", "N", "Zr", "Zr", "Zr", "Zr", "Zr", "Zr", "Zr", "Zr", "Zr", "Zr", "N", "N", "N", "N", "N", "N", "N", "N", "N", "N", "Zr", "Zr", "Zr", "Zr", "Zr", "Zr", "Zr", "Zr", "Zr", "Zr", "N", "N", "N", "N", "N", "N", "N", "N", "N", "N", "Sn", "Sn", "Sn", "Sn", "Sn", "Sn", "Sn", "Sn", "Sn", "Sn", "Sn", "Sn", "Sn", "Sn", "Sn", "Sn", "Sn", "Sn", "Sn", "Sn", "Sn", "Sn", "Sn", "Sn", "Sn", "Sn", "Sn", "Sn", "Sn", "Sn", "Sn", "Sn", "Sn", "Sn", "Sn", "Sn", "Sn", "Sn", "Sn", "Sn", "Sn", "Sn", "Sn", "Sn", "Sn", "Sn", "Sn", "Sn"], "positions_angstrom": [[-4.855, -11.328, 5.649], [-4.855, -8.092, 5.649], [-4.855, -4.855, 5.649], [-4.855, -1.618, 5.649], [-8.092, -11.328, 5.649], [-1.618, -8.092, 5.649], [-1.618, -4.855, 5.649], [-1.618, -1.618, 5.649], [-4.855, -14.565, 5.649], [-8.092, -14.565, 5.649], [-6.473, -9.71, 5.5], [-6.473, -6.474, 5.5], [-6.473, -3.237, 5.5], [-6.473, -0.0, 5.5], [-3.236, -9.71, 5.5], [-3.236, -6.474, 5.5], [-3.236, -3.237, 5.5], [-3.236, -0.0, 5.5], [-6.473, -12.947, 5.5], [-3.236, -12.947, 5.5], [-6.473, -12.946, 7.828], [-6.473, -9.71, 7.828], [-6.473, -6.473, 7.828], [-6.473, -3.236, 7.828], [-3.236, -12.946, 7.828], [-3.236, -9.71, 7.828], [-3.236, -6.473, 7.828], [-3.236, -3.236, 7.828], [-3.236, 0.0, 7.828], [0.0, 0.0, 7.828], [-4.855, -11.328, 7.828], [-4.855, -8.091, 7.828], [-4.855, -4.855, 7.828], [-4.855, -1.618, 7.828], [-8.091, -11.328, 7.828], [-1.618, -8.091, 7.828], [-1.618, -4.855, 7.828], [-1.618, -1.618, 7.828], [-4.855, -14.564, 7.828], [-8.091, -14.564, 7.828], [-4.855, -11.327, 10.141], [-4.855, -8.113, 10.106], [-4.855, -4.839, 10.1], [-4.855, -1.634, 10.1], [-8.092, -11.328, 10.142], [-1.619, -8.113, 10.106], [-1.618, -4.839, 10.1], [-1.619, -1.634, 10.101], [-4.855, -14.544, 10.106], [-8.092, -14.544, 10.105], [-6.471, -9.715, 10.266], [-6.47, -6.474, 10.199], [-6.47, -3.237, 10.242], [0.003, -0.0, 10.2], [-3.234, -9.715, 10.267], [-3.233, -6.474, 10.199], [-3.234, -3.237, 10.241], [-3.234, -0.0, 10.201], [-6.47, -12.942, 10.268], [-3.234, -12.942, 10.267], [-6.469, -12.939, 12.568], [-6.47, -9.72, 12.572], [-6.468, -6.469, 12.395], [-6.473, -3.237, 12.548], [-3.237, -12.94, 12.571], [-3.24, -9.719, 12.573], [-3.232, -6.47, 12.396], [-3.236, -3.237, 12.549], [-3.234, -0.005, 12.398], [0.003, -0.005, 12.398], [-4.852, -11.329, 12.36], [-4.852, -8.059, 12.35], [-4.852, -4.861, 12.321], [-4.853, -1.613, 12.321], [-8.088, -11.33, 12.36], [-8.088, -8.056, 12.347], [-1.616, -4.864, 12.322], [-1.616, -1.616, 12.321], [-4.852, -14.602, 12.35], [-8.088, -14.6, 12.346], [-8.087, -14.078, 15.363], [-9.659, -11.368, 15.484], [-12.916, -16.771, 15.455], [-9.671, -22.155, 15.462], [-11.327, -19.513, 15.417], [-14.562, -24.963, 15.418], [-9.771, -16.75, 15.456], [-11.335, -13.951, 15.394], [-8.097, -19.398, 15.409], [-11.335, -24.832, 15.356], [-13.0, -22.137, 15.459], [-9.77, -27.534, 15.487], [-11.262, -14.145, 18.436], [-6.39, -11.462, 18.466], [-9.631, -16.826, 18.406], [-12.866, -22.266, 18.399], [-8.029, -19.558, 18.396], [-11.26, -24.965, 18.41], [-8.173, -13.927, 18.42], [-13.033, -27.43, 18.467], [-13.029, -16.623, 18.401], [-9.791, -22.064, 18.406], [-11.402, -19.331, 18.402], [-14.642, -24.745, 18.443], [-7.89, -14.4, 21.453], [-9.508, -11.703, 21.453], [-12.744, -17.097, 21.453], [-9.508, -22.492, 21.453], [-11.126, -19.794, 21.453], [-14.363, -25.189, 21.453], [-9.912, -16.423, 21.453], [-11.531, -13.726, 21.453], [-8.294, -19.12, 21.453], [-11.531, -24.514, 21.453], [-13.149, -21.817, 21.453], [-9.912, -27.212, 21.453], [-11.126, -14.4, 24.386], [-6.271, -11.703, 24.386], [-9.508, -17.097, 24.386], [-12.744, -22.492, 24.386], [-7.89, -19.794, 24.386], [-11.126, -25.189, 24.386], [-8.294, -13.726, 24.386], [-13.149, -27.212, 24.386], [-13.149, -16.423, 24.386], [-9.912, -21.817, 24.386], [-11.531, -19.12, 24.386], [-14.767, -24.514, 24.386]]}, "structure_relaxed_by_DFT": {"cell_angstrom": [[-6.473, 0.0, 0.0], [-3.237, -16.183, 0.0], [0.0, 0.0, 29.886]], "elements": ["Zr", "Zr", "Zr", "Zr", "Zr", "Zr", "Zr", "Zr", "Zr", "Zr", "N", "N", "N", "N", "N", "N", "N", "N", "N", "N", "Zr", "Zr", "Zr", "Zr", "Zr", "Zr", "Zr", "Zr", "Zr", "Zr", "N", "N", "N", "N", "N", "N", "N", "N", "N", "N", "Zr", "Zr", "Zr", "Zr", "Zr", "Zr", "Zr", "Zr", "Zr", "Zr", "N", "N", "N", "N", "N", "N", "N", "N", "N", "N", "Zr", "Zr", "Zr", "Zr", "Zr", "Zr", "Zr", "Zr", "Zr", "Zr", "N", "N", "N", "N", "N", "N", "N", "N", "N", "N", "Sn", "Sn", "Sn", "Sn", "Sn", "Sn", "Sn", "Sn", "Sn", "Sn", "Sn", "Sn", "Sn", "Sn", "Sn", "Sn", "Sn", "Sn", "Sn", "Sn", "Sn", "Sn", "Sn", "Sn", "Sn", "Sn", "Sn", "Sn", "Sn", "Sn", "Sn", "Sn", "Sn", "Sn", "Sn", "Sn", "Sn", "Sn", "Sn", "Sn", "Sn", "Sn", "Sn", "Sn", "Sn", "Sn", "Sn", "Sn"], "positions_angstrom": [[-4.855, -11.328, 5.649], [-4.855, -8.092, 5.649], [-4.855, -4.855, 5.649], [-4.855, -1.618, 5.649], [-8.092, -11.328, 5.649], [-1.618, -8.092, 5.649], [-1.618, -4.855, 5.649], [-1.618, -1.618, 5.649], [-4.855, -14.565, 5.649], [-8.092, -14.565, 5.649], [-6.473, -9.71, 5.5], [-6.473, -6.474, 5.5], [-6.473, -3.237, 5.5], [-6.473, -0.0, 5.5], [-3.236, -9.71, 5.5], [-3.236, -6.474, 5.5], [-3.236, -3.237, 5.5], [-3.236, -0.0, 5.5], [-6.473, -12.947, 5.5], [-3.236, -12.947, 5.5], [-6.473, -12.946, 7.828], [-6.473, -9.71, 7.828], [-6.473, -6.473, 7.828], [-6.473, -3.236, 7.828], [-3.236, -12.946, 7.828], [-3.236, -9.71, 7.828], [-3.236, -6.473, 7.828], [-3.236, -3.236, 7.828], [-3.236, 0.0, 7.828], [0.0, 0.0, 7.828], [-4.855, -11.328, 7.828], [-4.855, -8.091, 7.828], [-4.855, -4.855, 7.828], [-4.855, -1.618, 7.828], [-8.091, -11.328, 7.828], [-1.618, -8.091, 7.828], [-1.618, -4.855, 7.828], [-1.618, -1.618, 7.828], [-4.855, -14.564, 7.828], [-8.091, -14.564, 7.828], [-4.855, -11.33, 10.13], [-4.855, -8.126, 10.094], [-4.856, -4.837, 10.088], [-4.856, -1.638, 10.089], [-8.091, -11.33, 10.134], [-1.619, -8.126, 10.095], [-1.617, -4.837, 10.088], [-1.617, -1.638, 10.089], [-4.854, -14.533, 10.094], [-8.09, -14.534, 10.094], [-6.472, -9.721, 10.247], [-6.473, -6.474, 10.178], [-6.473, -3.238, 10.228], [0.0, -0.002, 10.18], [-3.237, -9.722, 10.247], [-3.237, -6.474, 10.177], [-3.236, -3.238, 10.226], [-3.236, -0.002, 10.178], [-6.473, -12.938, 10.246], [-3.237, -12.938, 10.246], [-6.47, -12.932, 12.61], [-6.47, -9.73, 12.599], [-6.475, -6.471, 12.39], [-6.472, -3.238, 12.57], [-3.238, -12.932, 12.6], [-3.239, -9.731, 12.609], [-3.24, -6.472, 12.389], [-3.236, -3.237, 12.552], [-3.235, -0.006, 12.391], [0.001, -0.007, 12.393], [-4.855, -11.332, 12.331], [-4.855, -8.036, 12.288], [-4.854, -4.869, 12.28], [-4.854, -1.607, 12.284], [-8.091, -11.331, 12.328], [-8.092, -8.037, 12.286], [-1.619, -4.872, 12.283], [-1.62, -1.61, 12.281], [-4.853, -14.624, 12.286], [-8.089, -14.623, 12.285], [-8.111, -14.052, 15.259], [-9.648, -11.343, 15.436], [-12.913, -16.782, 15.392], [-9.66, -22.092, 15.392], [-11.34, -19.494, 15.36], [-14.571, -24.964, 15.286], [-9.767, -16.795, 15.391], [-11.326, -13.918, 15.287], [-8.084, -19.388, 15.36], [-11.314, -24.83, 15.267], [-12.987, -22.104, 15.395], [-9.776, -27.533, 15.438], [-11.235, -14.146, 18.3], [-6.387, -11.5, 18.37], [-9.644, -16.879, 18.321], [-12.865, -22.315, 18.316], [-7.995, -19.563, 18.336], [-11.243, -24.973, 18.296], [-8.178, -13.929, 18.291], [-13.036, -27.403, 18.368], [-13.034, -16.585, 18.313], [-9.782, -22.019, 18.322], [-11.428, -19.333, 18.335], [-14.662, -24.754, 18.3], [-7.892, -14.394, 21.327], [-9.511, -11.697, 21.327], [-12.747, -17.091, 21.327], [-9.511, -22.485, 21.327], [-11.129, -19.788, 21.327], [-14.365, -25.182, 21.327], [-9.915, -16.417, 21.327], [-11.533, -13.72, 21.327], [-8.297, -19.114, 21.327], [-11.533, -24.508, 21.327], [-13.152, -21.811, 21.327], [-9.915, -27.205, 21.327], [-11.129, -14.394, 24.261], [-6.274, -11.697, 24.261], [-9.511, -17.091, 24.261], [-12.747, -22.485, 24.261], [-7.892, -19.788, 24.261], [-11.129, -25.182, 24.261], [-8.297, -13.72, 24.261], [-13.152, -27.205, 24.261], [-13.152, -16.417, 24.261], [-9.915, -21.811, 24.261], [-11.534, -19.114, 24.261], [-14.77, -24.508, 24.261]]}, "work_of_adhesion_is_capped": "The calculated work to part is larger than the metal's own work of cohesion, so the work of adhesion is the latter. The work to part is the interface's, and a margin of under about 0.1 J/m² doesn't settle which would break first.", "run_times": ["search of a film's placings with PET-MAD (128 atoms): 56 s on 16 vCPUs (AMD EPYC).", "r²SCAN+rVV10 relaxation of a slab, 5 runs (48 to 128 atoms): 54 to 545 s each on 16 vCPUs (AMD EPYC)."]}